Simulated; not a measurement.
{"formula": "NaTaVO5", "space_group": "C2/c", "property": "Bader charges", "method": {"name": "r²SCAN+U (U = 1 eV on V), with Bader's analysis of the density", "program": "our DFT code", "known_error": "In our tests on over 100 crystals, our DFT code's and VASP's mean charges of an element differed by 0.01 e in the median, and by about 0.3 e at most, in perchlorates, where our DFT code's match a calculation with all the electrons."}, "notes": ["Sites are numbered by element in the order of the structure's list, and are given only where an element's atoms differ by 0.05 e or more.", "A Bader charge is not an oxidation state: in a salt it's usually smaller, and in an alloy it also counts how the atoms share the space.", "Our own script averages the atoms' charges, and gives any maximum of the density on a bond between two like atoms of a non-metal or metalloid to those atoms.", "The values leave out spin–orbit coupling.", "The remaining notes are on the crystal's structure and ground state.", "r²SCAN+U can choose the wrong magnetic order, or give one to a crystal that really has none.", "A U can give moments to a compound with one d electron that really has none, as it does the metal SrVO₃, and VO₂, whose ions really pair."], "structure": {"cell": {"a": 6.742, "b": 9.106, "c": 7.418, "beta": 112.99}, "sites": [["Na", "4e", 0, 0.3246, 0.25], ["Ta", "4a", 0, 0, 0], ["V", "4e", 0, 0.6767, 0.25], ["O", "4e", 0, 0.0672, 0.25], ["O", "8f", 0.0902, 0.2008, 0.6089], ["O", "8f", 0.1904, 0.4456, 0.9154]], "relaxed_in": "r²SCAN+U (U = 1 eV on V)", "starting_structure": "a calculated one from the Alexandria database"}, "values": {"mean_charges_e": {"Na": 0.91, "Ta": 3.07, "V": 2.15, "O": -1.23}, "charges_of_unlike_sites_e": {"O1": -1.27, "O2": -1.22, "O3": -1.21}, "mean_basin_volumes_Å3": {"Na": 8.9, "Ta": 8.9, "V": 8.5, "O": 15.7}}, "ground_state": {"method": "r²SCAN+U", "program": "our DFT code", "energy_above_hull_meV_per_atom": 62, "magnetic_order": "antiferromagnetic"}, "run_times": {"this_property": ["Our DFT code, r²SCAN+U single point with Bader charges (16 atoms, 192 k-points, spin-polarised): 59 s on 16 vCPUs (Intel Xeon)."]}}